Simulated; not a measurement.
{"formula": "RbCeZnSe3", "space_group": "Cmcm", "property": "band gap", "method": {"name": "HSE06, without phonons or spin–orbit coupling", "program": "dft", "known_error": "We have no test on such magnets, and in our tests on 44 magnetic insulators of 3d metals HSE06 missed the measured gap by 0.7 eV on average."}, "notes": ["The least direct gap is taken within one spin.", "The remaining notes are on the crystal's structure and ground state.", "r²SCAN leaves the 4f electron of trivalent Ce at the Fermi level, which can make an insulator a metal. A partly filled 4f shell has several states in r²SCAN, and a calculation can end in one that is up to 0.1 eV per atom above the lowest.", "r²SCAN+rVV10 can choose the wrong magnetic order, or give one to a crystal that really has none."], "caution": "The crystal's structure or ground state is in some doubt; see the notes after the results.", "values": {"band_gap_eV": 3.03, "gap_type": "between opposite spins", "valence_top_at": "Γ", "conduction_bottom_at": "Γ", "least_direct_gap_eV": 3.06, "least_direct_gap_at": "Γ"}, "structure": {"cell": {"a": 4.257, "b": 14.872, "c": 11.316}, "sites": [["Rb", "4c", 0, 0.2572, 0.25], ["Ce", "4a", 0, 0, 0], ["Zn", "4c", 0, 0.5397, 0.25], ["Se", "4c", 0, 0.9402, 0.25], ["Se", "8f", 0, 0.3718, 0.5697]], "relaxed_in": "r²SCAN+rVV10", "starting_structure": "a calculated one from the Open Quantum Materials Database"}, "ground_state": {"method": "r²SCAN+rVV10", "program": "dft", "energy_above_hull_meV_per_atom": 7, "band_gap_eV": 0.94, "magnetic_order": "ferromagnetic", "kind_of_order_is_decided_in_this_method": false}, "notes_on_the_results": {"notes": ["The valence top is in the minority spin, and the conduction bottom in the other.", "The remaining notes are on the crystal's structure and ground state.", "The magnetic order is undecided, since the lowest states are too close to rank with confidence.", "The magnetic order is in doubt, since the runs that ranked the orders may have filled the orbitals differently."]}, "run_times": {"this_property": ["HSE06 single point with band energies (12 atoms, 24 k-points, bands at 3 k-points, spin-polarised): 3.5 min on 16 vCPUs (AMD EPYC)."]}}